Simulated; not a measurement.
{"formula": "Ba3YScS6", "space_group": "R-3c", "property": "electric field gradients and quadrupole couplings", "method": {"name": "r²SCAN+rVV10", "program": "dft", "known_error": "In our tests on 74 crystals, 83 quadrupole couplings of various elements lay typically 10% from the measured ones, and within 25% four times in five, though small ones can be far off."}, "notes": ["The gradients are for atoms at rest. Vzz is the tensor's principal value of largest size. A coupling is the size of eQVzz/h, for the isotope's tabulated quadrupole moment Q (Stone, IAEA, INDC(NDS)-0833, 2021).", "The remaining notes are on the crystal's structure and ground state.", "The gap in r²SCAN+rVV10 is typically 20 to 30% too narrow, by our tests."], "structure": {"cell": {"a": 12.074, "c": 13.773}, "sites": [["Ba", "18e", 0.377, 0, 0.25], ["Y", "6a", 0, 0, 0.25], ["Sc", "6b", 0, 0, 0], ["S", "36f", 0.0244, 0.1798, 0.3847]], "relaxed_in": "r²SCAN+rVV10", "starting_structure": "a guess, made by putting other elements into another crystal's structure, and relaxing or resizing it with learned potentials"}, "values": {"sites": {"Ba": {"Vzz_1e21_V_per_m2": 5.64, "asymmetry": 0.01, "isotope": "137Ba", "quadrupole_coupling_size_MHz": 32.2, "highest_NQR_line_MHz": 16.1}, "Y": {"Vzz_1e21_V_per_m2": -8.88, "asymmetry": 0.0}, "Sc": {"Vzz_1e21_V_per_m2": -0.92, "asymmetry": 0.0, "Vzz_axis": "along c", "isotope": "45Sc", "quadrupole_coupling_size_MHz": 4.91, "highest_NQR_line_MHz": 1.05}, "S": {"Vzz_1e21_V_per_m2": 0.8, "asymmetry": 0.44, "isotope": "33S", "quadrupole_coupling_size_MHz": 1.34, "highest_NQR_line_MHz": 0.69}}}, "ground_state": {"method": "r²SCAN+rVV10", "program": "dft", "energy_above_hull_meV_per_atom": 0, "magnetic_order": "none"}, "run_times": {"this_property": ["r²SCAN+rVV10 single point with electric field gradients (22 atoms, 80 k-points): 7 s on 16 vCPUs (AMD EPYC)."]}}